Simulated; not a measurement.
{"formula": "Zn2SnSiP4", "space_group": "I-4", "property": "point defect", "of": {"defect": "P vacancy"}, "method": {"name": "r²SCAN supercell at one k-point, searched from several starting structures in PBEsol, corrected for its size, and set against HSE06's band edges", "program": "VASP 6.6.1, with our DFT code for the band edges and the permittivity, and pydefect 0.10.1 for the correction", "known_error": "Seven anion vacancies' levels were 0.6 eV from measured ones on average; formation energies were 0.5 eV off for Schottky and Frenkel pairs, nearly all in halides, and a like calculation of neutral oxygen vacancies was 0.8 eV off."}, "notes": ["Charges from +3 to −1 were calculated, in a supercell of 48 atoms whose images lie 10.3 Å apart. There, at one mean-value k-point, away from Γ, VASP relaxed twelve defect structures with PBEsol, and then, with r²SCAN, the best at each charge that the defect held. A relaxation stops, often at its first step in the second functional, once it is predicted to gain under 4 meV more in the first or 8 meV in the second, and that gain is counted. One that runs out of steps may have up to 50 meV left. The size correction (after Kumagai and Oba) uses a static permittivity of 12.1.", "The remaining notes are on the crystal's structure and ground state.", "The gap in r²SCAN is typically 20 to 30% too narrow, by our tests."], "structure": {"cell": {"a": 5.512, "c": 10.9}, "sites": [["Zn", "2a", 0, 0, 0], ["Zn", "2c", 0, 0.5, 0.25], ["Sn", "2b", 0, 0, 0.5], ["Si", "2d", 0, 0.5, 0.75], ["P", "8g", 0.2284, 0.2482, 0.8667]], "relaxed_in": "r²SCAN", "starting_structure": "a calculated one from the Open Quantum Materials Database"}, "values": {"host_band_gap_eV": 1.95, "stable_charges": [1, 0, -1], "transition_levels": [{"charges": "+1/0", "above_valence_band_eV": 0.86, "below_conduction_band_eV": 1.09}, {"charges": "0/-1", "above_valence_band_eV": 1.35, "below_conduction_band_eV": 0.59}], "formation_energy_with_fermi_level_at_valence_band_top_eV": {"+1": 1.1, "0": 1.96, "-1": 3.32}, "formation_energy_with_fermi_level_in_mid_gap_eV": 1.96, "growth_for_these_energies": {"favours_the_defect": "most", "chemical_potentials_from_elements_at_0_K_eV": {"P": -0.48}, "in_equilibrium_with": ["the phases into which the crystal would decompose, in its place", "elemental Sn", "solid ZnSnP₂ from the Materials Project", "solid Zn₃P₂ from the Materials Project"]}, "opposite_growth": {"chemical_potentials_from_elements_at_0_K_eV": {"P": -0.03}, "in_equilibrium_with": ["the phases into which the crystal would decompose, in its place", "solid ZnSnP₂ from the Materials Project", "solid ZnSnP₁₄ from the Materials Project"], "adds_to_formation_energy_eV": 0.45}, "unpaired_electrons": {"+1": 0, "0": 1, "-1": 0}, "capture_of_a_carrier": {"charge_before": 1, "captures": "electron", "zero_phonon_line_eV": 1.09, "relaxation_energy_eV": 0.19, "mean_phonon_energy_meV": 31, "huang_rhys_factor": 6.1, "classical_barrier_to_nonradiative_capture_eV": 1.05, "emission_peak_if_radiative_eV": 0.9, "emission_width_at_300_K_eV": 0.25}}, "ground_state": {"method": "r²SCAN", "program": "our DFT code", "energy_above_hull_meV_per_atom": 9, "magnetic_order": "none"}, "notes_on_the_results": {"notes": ["Aligned by the mean electrostatic potential, HSE06's valence-band top lies 0.30 eV below r²SCAN's, and its conduction-band bottom 0.17 eV above r²SCAN's, whose gap is 1.48 eV with the supercell's settings. These values leave out spin–orbit coupling, which narrows the ground state's gap by 0.02 eV. Unless it is said below, a deep level stays put while those edges move, so its depth changes by that edge's shift.", "At a charge of +1, its nearest Si (at first 2.26 Å away) moves about 0.15 Å outwards, its 2 nearest Zn (at first 2.36 to 2.39 Å away) move about 0.35 Å outwards, and its nearest Sn (at first 2.51 Å away) moves about 0.5 Å inwards. At a charge of 0, with one unpaired electron and 34% of the atoms' spin on one Si, its nearest Si (at first 2.26 Å away) moves by under 0.05 Å on average, its 2 nearest Zn (at first 2.36 to 2.39 Å away) move about 0.35 Å outwards, and its nearest Sn (at first 2.51 Å away) moves about 0.5 Å inwards. At a charge of −1, its nearest Si (at first 2.26 Å away) moves about 0.2 Å inwards, its 2 nearest Zn (at first 2.36 to 2.39 Å away) move by 0.1 to 0.3 Å outwards, and its nearest Sn (at first 2.51 Å away) moves about 0.5 Å inwards.", "These energies put the crystal 9 meV per atom above its competing phases of other formulas, which is within the functional's error, so it is taken as level with them, which narrows the chemical potentials' range or fixes them.", "At a charge of +1 the defect can capture an electron from the conduction-band bottom, which frees 1.09 eV. The atoms then move, by 1.8 amu^½ Å in mass-weighted distance, and give 0.19 eV to phonons, so the emission peaks at 0.90 eV. Of that relaxation, 0.03 eV is the correction for the cell's size, mostly for the ions' polarisation beyond it. The motion and its forces are only those within the cell. By the forces that set off that motion, the phonons' mean energy is 31 meV, and so the Huang–Rhys factor is 6.1. That makes the band 0.18 eV wide at half its height in the cold, and 0.25 eV at 300 K. The two states' parabolas cross 1.1 eV up, which is the classical barrier to capture without light. Any error in HSE06's gap passes into these energies. Stiff modes rule the phonons' mean energy, so the Huang–Rhys factor is a lower bound. In our tests in GaN, this method's emission peaks were 0.15 to 0.9 eV too low."]}, "run_times": {"this_property": ["Our DFT code, r²SCAN single point (8 atoms, 4×4×4 k-mesh): 6 s on 4 vCPUs (Intel Xeon 6975P-C).", "Our DFT code, HSE06 single point with band energies (8 atoms, 5×5×5 k-mesh, bands at 6 k-points): 51 s on 16 vCPUs (AMD EPYC).", "Our DFT code, r²SCAN single point with band energies (8 atoms, 128 k-points, bands at 4 k-points): 5 s on 4 vCPUs (Intel Xeon 6975P-C).", "Our DFT code, r²SCAN DFPT Γ-point phonons, permittivity and Born charges with their ground state (8 atoms, 5×5×5 k-mesh, further k-points of its own for the field's response): 18 s on 16 vCPUs (AMD EPYC).", "pydefect, finite-size charge corrections, 12 runs: 2 to 3 s each on 4 vCPUs, summing to 27 s.", "Its runs, timed or not, include those on the perfect crystal, and any on an element, but not those behind its hull of competing phases."]}}